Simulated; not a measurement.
{"formula": "Na2EuZnSb2", "space_group": "Pmc2_1", "property": "band gap", "method": {"name": "HSE06, without phonons or spin–orbit coupling", "program": "our DFT code", "known_error": "In our tests on three rock-salt chalcogenides of divalent europium, HSE06's gap was 1 to 1.5 eV narrower than the measured one, and we have no test on its other compounds."}, "notes": ["With divalent europium this gap depends on the code: VASP's is usually about 0.3 eV narrower than our DFT code's.", "HSE06 with spin–orbit coupling isn't set up here for magnets.", "Spin–orbit coupling, which is left out, may change this gap.", "The remaining notes are on the crystal's structure and ground state.", "r²SCAN can make the volume of a compound of divalent Eu 5% too small."], "caution": "The crystal's structure or ground state is in some doubt; see the notes after the results.", "values": {"band_gap_eV": 0.26, "gap_type": "direct", "valence_top_at": "Γ", "conduction_bottom_at": "Γ", "least_direct_gap_eV": 0.26, "band_gap_with_spin_orbit_eV": null}, "structure": {"cell": {"a": 4.632, "b": 8.84, "c": 7.828}, "sites": [["Na", "2a", 0, 0.1557, 0], ["Na", "2b", 0.5, 0.0808, 0.324], ["Eu", "2a", 0, 0.4557, 0.3453], ["Zn", "2b", 0.5, 0.3233, 0.6956], ["Sb", "2a", 0, 0.1762, 0.6104], ["Sb", "2b", 0.5, 0.3738, 0.066]], "relaxed_in": "r²SCAN+rVV10", "starting_structure": "a guess, made by putting other elements into another crystal's structure, and relaxing or resizing it with learned potentials"}, "ground_state": {"method": "r²SCAN+rVV10", "program": "our DFT code", "energy_above_hull_meV_per_atom": 0, "band_gap_eV": 0.0, "band_gap_with_spin_orbit_eV": 0.0, "magnetic_order": "ferromagnetic", "kind_of_order_is_decided_in_this_method": false}, "notes_on_the_results": {"notes": ["Both edges belong to the majority spin.", "The remaining notes are on the crystal's structure and ground state.", "The magnetic order is undecided, since the lowest states are too close to rank with confidence.", "r²SCAN puts europium's filled 4f states too high, which often closes a gap, and then makes its magnetic order unreliable. In that functional the crystal's electrons nearly fill whole bands, so the real one may well be a semiconductor.", "Spin–orbit coupling takes the ground state's density of states at the Fermi level from 0.07 to 0.20 per eV per atom.", "r²SCAN+rVV10 can choose the wrong magnetic order in a metal."]}, "run_times": {"this_property": ["Our DFT code, HSE06 single point with band energies, 3 runs (12 atoms, 54 k-points, spin-polarised): from 1.9 min (bands at 6 k-points) to 2.5 min (bands at 5 k-points) on 16 vCPUs (Intel Xeon), summing to 6.6 min.", "Our DFT code, HSE06 single point with band energies (12 atoms, 54 k-points, bands at 6 k-points, spin-polarised): 67 s on 32 vCPUs (Intel Xeon).", "Our DFT code, PBEsol+U single point, 2 runs (12 atoms, 8 k-points, spin-polarised): 12 to 14 s each on 4 vCPUs (Intel Xeon).", "Our DFT code, PBEsol+U search for the lowest filling of the orbitals (12 atoms, 8 k-points, spin-polarised, light settings): 49 s on 4 vCPUs (Intel Xeon).", "Together these used 2.4 vCPU-hours."]}}